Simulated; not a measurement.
{"formula": "Mg2PdSn", "space_group": "P4/mmm", "property": "orbital make-up of the electronic states", "method": {"name": "r²SCAN, with Löwdin's projections of the states", "program": "our DFT code", "known_error": "In our tests on 61 crystals, our DFT code and VASP agreed within 0.05 eV on a centre and 1 point on a share nine times in ten, but another choice of orbitals often changes a share by 10 to 60% of itself, and typically moves a centre by 0.1 eV, or by 0.3 for an early metal's d and 0.7 for a metal's p."}, "notes": ["Our DFT code projects the states on free atoms' orbitals, made orthogonal by Löwdin's method, and our own script averages over energy, so counts and shares are approximate.", "A shell's centre is the mean energy of the middle 80% of its filled states, over all its element's atoms, and its marks are the means around their 10% and 90% points. Its count includes its share of the bonds, so a formally empty shell has one too.", "Energies are from the Fermi level, and states are counted down to −12 eV, or −17 for Sn 5s and Sn 5p. A shell may have gaps between its marks, so its centre is a mean and needn't be a level. Weight in a distant band can pull a mark far out, and the centre too.", "Densities of states are of both spins, and are converged to about 5%, except beside narrow peaks and in dips. Those at the Fermi level are averaged over about 0.1 eV, so beside a steep edge they take in its tail.", "These states are calculated without spin–orbit coupling, which would split Sn 5p."], "caution": "Some of these results are doubtful; see the notes after them.", "structure": {"cell": {"a": 3.21, "c": 7.533}, "sites": [["Mg", "2g", 0, 0, 0.2043], ["Pd", "1c", 0.5, 0.5, 0], ["Sn", "1d", 0.5, 0.5, 0.5]], "relaxed_in": "r²SCAN", "starting_structure": "a calculated one from the Alexandria database"}, "values": {"filled_shells": {"Pd 4d": {"electrons_per_atom": 9.7, "centre_eV": -3.38, "lower_mark_eV": -4.5, "upper_mark_eV": -2.4}, "Sn 5s": {"electrons_per_atom": 1.7, "centre_eV": -7.31, "lower_mark_eV": -10.2, "upper_mark_eV": -2.2}, "Sn 5p": {"electrons_per_atom": 3.3, "centre_eV": -3.23, "lower_mark_eV": -7.2, "upper_mark_eV": -0.8}}, "states_at_the_fermi_level_per_eV_per_atom": 0.3, "mean_states_per_eV_per_atom_in_ranges_from_the_fermi_level": {"−1.5 to 0 eV": 0.29, "−0.3 to 0 eV": 0.26, "0 to 0.3 eV": 0.34, "0 to 1.5 eV": 0.37}, "shares_at_the_fermi_level_percent": {"Sn 5p": 29, "Pd 4d": 12, "Sn 5s": 7, "the rest": 53}, "states_at_the_fermi_level_per_eV_per_atom_of_its_element": {"Pd 4d": 0.14, "Sn 5s": 0.081, "Sn 5p": 0.35}}, "ground_state": {"method": "r²SCAN", "program": "our DFT code", "energy_above_hull_meV_per_atom": 68, "magnetic_order": "none"}, "notes_on_the_results": {"notes": ["Within 1.5 eV of the Fermi level the density of states, per eV and atom and averaged over about 0.1 eV, is highest (0.47) at +1.40 eV. Within 1.5 eV of the Fermi level it is lowest (0.22) at −0.30 eV.", "The rest of the states lies in shells that aren't named, such as most elements' outer s, or in no orbital, as between the atoms. At the Fermi level it is so large that the named shells are a poor description. Most metals' empty p shells aren't projected on, so their neighbours' counts and shares take in part of that weight."]}, "run_times": {"this_property": ["Our DFT code, r²SCAN single point with density of states (4 atoms, 605 k-points, 3,600-point k-mesh for the density of states): 16 s on 4 vCPUs (AMD EPYC)."]}}